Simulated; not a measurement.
{"formula": "Cr2Ru5", "space_group": "C2/c", "property": "altermagnetism and spin splitting", "method": {"name": "r²SCAN", "program": "dft", "known_error": "Its classing of a given order agreed with a second analysis for all 137 antiferromagnets in our tests, so it is as sure as the calculated order and structure."}, "notes": ["The remaining notes are on the crystal's structure and ground state.", "r²SCAN puts the magnetic metals Cr, Fe and Co too low in energy beside many of their compounds, so one that has been made can seem unstable, most of all where that element is among its competing phases.", "r²SCAN can give a metal moments that are too large, or that the real one lacks, and can choose the wrong order."], "caution": "The crystal's structure or ground state is in some doubt; see the notes after the results.", "structure": {"cell": {"a": 11.76, "b": 4.647, "c": 6.861, "beta": 95.08}, "sites": [["Cr", "8f", 0.0716, 0.1658, 0.1087], ["Ru", "4e", 0, 0.6684, 0.25], ["Ru", "8f", 0.1444, 0.333, 0.4664], ["Ru", "8f", 0.2121, 0.165, 0.8193]], "relaxed_in": "r²SCAN", "starting_structure": "a calculated one from the Alexandria database"}, "values": {"is_altermagnet": false, "largest_spin_moment_within_a_sphere_μB": 2.32, "best_other_order_less_best_altermagnet_meV_per_magnetic_atom": -105}, "ground_state": {"method": "r²SCAN", "program": "dft", "energy_above_hull_meV_per_atom": 67, "magnetic_order": "antiferromagnetic"}, "notes_on_the_results": {"notes": ["In the calculated order, spins are opposed in all of the Cr–Cr pairs at 2.64 Å and in all at 2.68 Å. The real crystal's pattern can be another.", "It isn't an altermagnet, since a translation takes one spin's atoms to the other's, which makes the two spins' bands the same at every k-point. Of the orders that were searched, the best altermagnet lies 105 meV per Cr higher. That compares the best order of each sort on the structure and k-points of the search's rougher runs, and so leaves out what each gains by relaxing.", "The remaining notes are on the crystal's structure and ground state.", "In its magnetic order, a distortion strains the crystal by up to 0.3% and shifts atoms by up to 0.02 Å, which is averaged out in the structure that is given."]}}